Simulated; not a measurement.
{"formula": "Sn2Se2S", "space_group": "Cmc2_1", "property": "electric field gradients and quadrupole couplings", "method": {"name": "r²SCAN+rVV10", "program": "dft", "known_error": "In our tests on 74 crystals, 83 quadrupole couplings of various elements lay typically 10% from the measured ones, and within 25% four times in five, though small ones can be far off."}, "notes": ["The gradients are for atoms at rest. Vzz is the tensor's principal value of largest size. A coupling is the size of eQVzz/h, for the isotope's tabulated quadrupole moment Q (Stone, IAEA, INDC(NDS)-0833, 2021). A site's number counts its element's sites in the structure's order.", "Spin–orbit coupling is left out, which can move the gradients at and beside Sn. In our tests it moved some heavy elements' by next to nothing, and Bi's in Bi₂Se₃ by over half."], "structure": {"cell": {"a": 3.988, "b": 22.646, "c": 5.509}, "sites": [["Sn", "4a", 0, 0.097, 0], ["Sn", "4a", 0, 0.3052, 0.0019], ["Se", "4a", 0, 0.2956, 0.502], ["Se", "4a", 0, 0.4878, 0.4974], ["S", "4a", 0, 0.1145, 0.5023]], "relaxed_in": "r²SCAN+rVV10", "starting_structure": "a calculated one from the Alexandria database"}, "values": {"sites": {"Sn1": {"Vzz_1e21_V_per_m2": 3.57, "asymmetry": 0.33}, "Sn2": {"Vzz_1e21_V_per_m2": -3.96, "asymmetry": 0.02}, "Se1": {"Vzz_1e21_V_per_m2": 20.2, "asymmetry": 0.76}, "Se2": {"Vzz_1e21_V_per_m2": 22.8, "asymmetry": 0.44}, "S": {"Vzz_1e21_V_per_m2": 5.29, "asymmetry": 0.38, "Vzz_axis": "along c (towards a neighbouring Sn)", "isotope": "33S", "quadrupole_coupling_size_MHz": 8.88, "highest_NQR_line_MHz": 4.55}}}, "ground_state": {"method": "r²SCAN+rVV10", "program": "dft", "energy_above_hull_meV_per_atom": 124, "magnetic_order": "none"}, "notes_on_the_results": {"notes": ["By Löwdin's projections, S's p orbital along the axis of Vzz holds 1.44 electrons, and the two across it 1.56 each on average. These counts move charge from anions to cations, so they compare only between sites with like neighbours, and to about 0.03 electron. In our tests an imbalance of under 0.2 electron followed the gradient poorly.", "At Sn1, Sn2, Se1 and Se2, a coarser mesh of k-points may change the gradient by up to a quarter, or by 0.04 × 10²¹ V/m² where it is small.", "The remaining notes are on the crystal's structure and ground state.", "The crystal's structure is within 0.1 Å of space group Cmcm."]}, "run_times": {"this_property": ["r²SCAN+rVV10 single point with electric field gradients, 2 runs (10 atoms): 35 s (960 k-points) and 54 s (1,800 k-points) on 16 vCPUs (Intel Xeon).", "r²SCAN+rVV10 single point (10 atoms, 400 k-points): 25 s on 16 vCPUs (Intel Xeon).", "Together these used 30 vCPU-minutes."]}}